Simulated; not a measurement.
{"formula": "Ti2Rh3Ge", "space_group": "Cmmm", "property": "relaxed structure and formation energy", "method": {"name": "r²SCAN", "program": "dft", "known_error": "On alloys and other crystals with few anions or none in our tests, it missed measured formation enthalpies by 0.05 eV per atom and volumes by 1.5% on average. Its competing phases and elements may have used any of our builds. Put on one zero, their energies agreed within 0.13 meV per atom in nine of ten, but about one magnetic run in fifty ended in another state."}, "notes": ["A learned potential took the relaxation's first steps, and DFT finished it. No distortion of lower symmetry was looked for, except any that an order of spins or orbitals brings, so the crystal may be unstable against one.", "The hull is built from a list of measured and predicted phases of these elements, in the same method. Most of those were relaxed by a learned potential and then loosely by DFT, which in a few left the potential's cell as it was.", "In our tests the cohesive energies of 22 transition metals missed by 0.4 eV per atom on average, and a compound carries its elements' errors in proportion.", "The states at the Fermi level are averaged over about 0.1 eV.", "A label such as Rh1 counts that element's sites, in the structure's order.", "The formation energy is relative to ω-Ti (lower in r²SCAN than its usual form), fcc Rh and diamond Ge.", "Our list of phases has no other structure of this formula, so none was compared."], "structure": {"cell": {"a": 4.06, "b": 12.177, "c": 3.5}, "sites": [["Ti", "4i", 0, 0.3362, 0], ["Rh", "2c", 0.5, 0, 0.5], ["Rh", "4j", 0, 0.1682, 0.5], ["Ge", "2a", 0, 0, 0]], "relaxed_in": "r²SCAN", "before_relaxation": {"source": "a calculated one from the Alexandria database", "space_group": "Cmmm", "cell": {"a": 4.1, "b": 12.278, "c": 3.512}, "sites": [["Ti", "4i", 0, 0.3356, 0], ["Rh", "2c", 0.5, 0, 0.5], ["Rh", "4j", 0, 0.1682, 0.5], ["Ge", "2a", 0, 0, 0]]}}, "values": {"formation_energy_eV_per_atom": -0.743, "energy_above_hull_meV_per_atom": 97, "cohesive_energy_eV_per_atom": 5.67, "band_gap_eV": 0.0, "states_at_fermi_level_per_eV_per_atom": 0.84, "unenhanced_sommerfeld_coefficient_mJ_per_K2_per_mol_of_atoms": 1.99, "density_g_per_cm3": 9.16, "volume_Å3_per_atom": 14.42, "magnetic_order": "none", "dimensions_of_bonding": 3, "is_polar": false, "nearest_neighbours_Å": {"Ti–Rh": 2.65, "Rh–Ge": 2.68}, "neighbours": {"Ti": "8 Rh (2 at 2.65, 4 at 2.68 and 2 at 2.69 Å), 2 Ge at 2.85 Å and 2 Ti at 2.92 Å [cuboctahedron]", "Rh1": "4 Ti at 2.65 Å, 4 Ge at 2.68 Å and 4 Rh at 2.88 Å [cuboctahedron]", "Rh2": "6 Ti (4 at 2.68 and 2 at 2.69 Å), 2 Ge at 2.69 Å and 4 Rh (2 at 2.84 and 2 at 2.88 Å) [cuboctahedron]", "Ge": "8 Rh (4 at 2.68 and 4 at 2.69 Å) and 4 Ti at 2.85 Å [cuboctahedron]"}, "shortest_distances_of_other_pairs_Å": {"Ge–Ge": 3.5}, "lowest_mixture_of_other_formulas": [{"formula": "Ti2Rh5Ge", "space_group": "Pbam", "share_of_atoms": 0.373, "formation_energy_eV_per_atom": -0.847, "structure_is_from": "Alexandria"}, {"formula": "TiRhGe", "space_group": "Ima2", "share_of_atoms": 0.36, "formation_energy_eV_per_atom": -0.833, "structure_is_from": "the Materials Project"}, {"formula": "Ti9Rh11", "space_group": "I4/m", "share_of_atoms": 0.267, "formation_energy_eV_per_atom": -0.842, "structure_is_from": "our own calculations"}], "energy_above_that_mixture_meV_per_atom": 97}, "notes_on_the_results": {"notes": ["No lower state came from starting with parallel or opposed spins. The first, coarse run had moments, which died in the relaxation."]}, "run_times": {"relaxation_and_ground_state": ["The learned potential PET-MAD, first guess at the structure, which DFT may not use (6 atoms): 18 s on 4 vCPUs (AMD EPYC).", "r²SCAN single point, 17 runs: from 6 s (6 atoms, 96 k-points, spin-polarised) to 28 s (12 atoms, 192 k-points, spin-polarised, light settings) on 4 vCPUs, summing to 4.4 min.", "r²SCAN relaxation, 2 runs (6 atoms, 432 k-points, spin-polarised, 5 steps): 10 to 11 s each on 16 vCPUs (AMD EPYC).", "r²SCAN single point with band energies (6 atoms, 480 k-points, bands at 375 k-points): 7 s on 16 vCPUs (AMD EPYC).", "Together these used 26 vCPU-minutes."]}}